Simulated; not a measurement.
{"formula": "Y4GeAs2S", "space_group": "P2/m", "property": "Bader charges", "method": {"name": "r²SCAN, with Bader's analysis of the density", "program": "our DFT code", "known_error": "In our tests on over 100 crystals, our DFT code's and VASP's mean charges of an element differed by 0.01 e in the median, and by about 0.3 e at most, in perchlorates, where our DFT code's match a calculation with all the electrons."}, "notes": ["Sites are numbered by element in the order of the structure's list, and are given only where an element's atoms differ by 0.05 e or more.", "A Bader charge is not an oxidation state: in a salt it's usually smaller, and in an alloy it also counts how the atoms share the space.", "Our own script averages the atoms' charges, and gives any maximum of the density on a bond between two like atoms of a non-metal or metalloid to those atoms.", "Electrons between the atoms, as in an electride, count as an atom's unless the density has a maximum there."], "values": {"mean_charges_e": {"Y": 1.8, "Ge": -1.97, "As": -1.84, "S": -1.53}, "charges_of_unlike_sites_e": {"Y1": 1.83, "Y2": 1.76}, "mean_basin_volumes_Å3": {"Y": 15.7, "Ge": 34.0, "As": 33.3, "S": 29.5}}, "structure": {"cell": {"a": 7.076, "b": 4.083, "c": 7.077, "beta": 109.31}, "sites": [["Y", "2m", 0.2503, 0, 0.7542], ["Y", "2n", 0.2483, 0.5, 0.2489], ["Ge", "1a", 0, 0, 0], ["As", "1e", 0.5, 0.5, 0], ["As", "1g", 0.5, 0, 0.5], ["S", "1f", 0, 0.5, 0.5]], "relaxed_in": "r²SCAN", "starting_structure": "a calculated one from the Alexandria database"}, "ground_state": {"method": "r²SCAN", "program": "our DFT code", "energy_above_hull_meV_per_atom": 14, "magnetic_order": "none"}, "run_times": {"this_property": ["Our DFT code, r²SCAN single point with Bader charges (8 atoms, 432 k-points): 16 s on 16 vCPUs (AMD EPYC)."]}}